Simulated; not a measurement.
{"formula": "Zr3Ag4", "space_group": "I4/mmm", "property": "electric field gradients and quadrupole couplings", "method": {"name": "r²SCAN", "program": "dft", "known_error": "In our tests on 74 crystals, none a known magnet or with a U, 83 quadrupole couplings lay typically 10% from the measured ones, but small ones can be far off, and in four salts with nearly degenerate d orbitals Fe's Mössbauer splittings were mostly 1.6 to 3 times too large."}, "notes": ["The gradients are for atoms at rest. Vzz is the tensor's principal value of largest size. A coupling is the size of eQVzz/h, for the isotope's tabulated quadrupole moment Q (Stone, IAEA, INDC(NDS)-0833, 2021). A site's number counts its element's sites in the structure's order.", "The gradients are those of the magnetic state, whose order, uneven filling of the orbitals or slight distortion can give a site a gradient or an asymmetry that the structure's symmetry forbids. Where it makes a site's atoms differ, the largest is given. An NQR line leaves out the hyperfine field of that order, which would split it.", "The remaining notes are on the crystal's structure and ground state.", "r²SCAN can give a metal moments that are too large, or that the real one lacks, and can choose the wrong order."], "caution": "Some of these results are doubtful; see the notes after them.", "values": {"sites": {"Zr1": {"Vzz_1e21_V_per_m2": 4.56, "asymmetry": 0.0, "Vzz_axis": "along c (towards a neighbouring Ag)", "isotope": "91Zr", "quadrupole_coupling_size_MHz": 19.4, "highest_NQR_line_MHz": 5.82}, "Zr2": {"Vzz_1e21_V_per_m2": 5.37, "asymmetry": 0.0, "Vzz_axis": "along c (towards a neighbouring Ag)", "isotope": "91Zr", "quadrupole_coupling_size_MHz": 22.9, "highest_NQR_line_MHz": 6.86}, "Ag1": {"Vzz_1e21_V_per_m2": -4.61, "asymmetry": 0.0}, "Ag2": {"Vzz_1e21_V_per_m2": 0.96, "asymmetry": 0.0}}}, "structure": {"cell": {"a": 3.505, "c": 22.256}, "sites": [["Zr", "2a", 0, 0, 0], ["Zr", "4e", 0, 0, 0.2925], ["Ag", "4e", 0, 0, 0.1359], ["Ag", "4e", 0, 0, 0.4293]], "relaxed_in": "r²SCAN", "starting_structure": "a calculated one, made by putting other elements into a structure from the Materials Project or the Crystallography Open Database and relaxing it with the learned potential PET-OMat"}, "ground_state": {"method": "r²SCAN", "program": "dft", "energy_above_hull_meV_per_atom": 9, "magnetic_order": "antiferromagnetic", "kind_of_order_is_decided_in_this_method": false}, "notes_on_the_results": {"notes": ["At Ag1 and Ag2, a coarser mesh of k-points may change the gradient by up to a quarter, or by 0.04 × 10²¹ V/m² where it is small.", "The remaining notes are on the crystal's structure and ground state.", "The magnetic order is undecided, since the lowest states are too close to rank with confidence."]}, "run_times": {"this_property": ["r²SCAN single point with electric field gradients, 2 runs (14 atoms, spin-polarised): 56 s (392 k-points) and 82 s (676 k-points) on 16 vCPUs (AMD EPYC)."]}}